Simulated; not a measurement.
{"formula": "In3Sn", "space_group": "I4/mmm", "property": "electric field gradients and quadrupole couplings", "method": {"name": "r²SCAN", "program": "dft", "known_error": "In our tests on 74 crystals, 83 quadrupole couplings of various elements lay typically 10% from the measured ones, and within 25% four times in five, though small ones can be far off."}, "notes": ["The gradients are for atoms at rest. Vzz is the tensor's principal value of largest size. A coupling is the size of eQVzz/h, for the isotope's tabulated quadrupole moment Q (Stone, IAEA, INDC(NDS)-0833, 2021). A site's number counts its element's sites in the structure's order.", "Spin–orbit coupling is left out, which can move the gradients at and beside In and Sn. In our tests it moved some heavy elements' by next to nothing, and Bi's in Bi₂Se₃ by over half.", "The remaining notes are on the crystal's structure and ground state.", "r²SCAN puts grey tin, the reference for Sn, about 0.1 eV per atom too far below white tin, the metal (against the real difference in Mehl et al., arXiv:2010.07168). So a metal's formation energy can be about 0.1 eV too high for each Sn atom, as our fit to measured intermetallics also finds, with a wide scatter. That changes its energy above the hull only where elemental Sn is a competing phase."], "caution": "Some of these results are doubtful; see the notes after them.", "structure": {"cell": {"a": 4.702, "c": 9.628}, "sites": [["In", "2a", 0, 0, 0], ["In", "4d", 0, 0.5, 0.25], ["Sn", "2b", 0, 0, 0.5]], "relaxed_in": "r²SCAN", "starting_structure": "a calculated one from the Alexandria database"}, "values": {"sites": {"In1": {"Vzz_1e21_V_per_m2": 1.35, "asymmetry": 0.0, "Vzz_axis": "along c", "isotope": "115In", "quadrupole_coupling_size_MHz": 25.1, "highest_NQR_line_MHz": 4.19}, "In2": {"Vzz_1e21_V_per_m2": 0.33, "asymmetry": 0.0, "Vzz_axis": "along c", "isotope": "115In", "quadrupole_coupling_size_MHz": 6.16, "highest_NQR_line_MHz": 1.03}, "Sn": {"Vzz_1e21_V_per_m2": 1.9, "asymmetry": 0.0}}}, "ground_state": {"method": "r²SCAN", "program": "dft", "energy_above_hull_meV_per_atom": 62, "magnetic_order": "none"}, "notes_on_the_results": {"notes": ["At In2, a coarser mesh of k-points changes the gradient by 16%.", "By Löwdin's projections, In1's p orbital along the axis of Vzz holds 0.55 electrons, and the two across it 0.56 each on average; In2's p orbital along the axis of Vzz holds 0.55 electrons, and the two across it 0.56 each on average. These counts move charge from anions to cations, so they compare only between sites with like neighbours, and to about 0.03 electron. In our tests an imbalance of under 0.2 electron followed the gradient poorly.", "At Sn, a coarser mesh of k-points may change the gradient by up to a quarter, or by 0.04 × 10²¹ V/m² where it is small."]}, "run_times": {"this_property": ["r²SCAN single point with electric field gradients (4 atoms, 9,216 k-points): 15 s on 16 vCPUs (Intel Xeon).", "r²SCAN single point with electric field gradients (4 atoms, 3,888 k-points): 30 s on 4 vCPUs (Intel Xeon).", "r²SCAN single point (4 atoms, 2,025 k-points): 22 s on 4 vCPUs (Intel Xeon).", "Together these used 7.5 vCPU-minutes."]}}